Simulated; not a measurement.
{"formula": "C12H5N5O2S6", "space_group": "P-1", "property": "refractive index and optical absorption", "method": {"name": "r²SCAN+rVV10 by independent particles, moved to HSE06's gap, without excitons, local fields, phonons or spin–orbit coupling", "program": "dft", "known_error": "In our tests on three crystals of molecules or rare-gas atoms the refractive index was 6 to 9% too high, partly because their relaxed cells are denser than the measured ones."}, "notes": ["Local fields, which are strong in a molecule or a molecular ion, would lower the index most along its bonds, and can halve the birefringence, though they hardly changed a carbonate's.", "The onsets rest on HSE06's gap, which is too narrow in such crystals, and leave out excitons, which lower a real edge and so take back much of that error, or reverse it. In our two tests, that gap lay 0.3 and 0.4 eV above the measured edge of absorption.", "Coordinates of k are in the reciprocal axes of the conventional cell."], "caution": "Some of these results are doubtful; see the notes after them.", "values": {"refractive_index_at_long_wavelengths": 2.41, "electronic_permittivity": 5.83, "refractive_index_at_589_nm": 2.27, "refractive_index_at_589_nm_by_polarisation": {"nearly perpendicular to the bc plane": 1.38, "at 34° from c": 2.33, "at 21° from b": 3.09}, "birefringence_at_long_wavelengths": 0.44, "birefringence_at_589_nm": 1.706, "abbe_number": null, "onset_of_direct_absorption_at_1_per_μm_eV": 0.87, "onset_above_band_gap_eV": 0.04, "onset_of_direct_absorption_at_10_per_μm_eV": 0.98, "direct_absorption_at_589_nm_per_μm": 3.5, "efficiency_of_an_ideal_solar_cell_0.5_μm_thick_by_direct_absorption_percent": 22.3}, "structure": {"cell": {"a": 7.006, "b": 8.814, "c": 13.396, "alpha": 75.82, "beta": 77.5, "gamma": 77.47}, "sites": [["C", "2i", 0.0908, 0.19, 0.2942], ["C", "2i", 0.1379, 0.0844, 0.3795], ["C", "2i", 0.1736, 0.9191, 0.2403], ["C", "2i", 0.205, 0.8002, 0.1861], ["C", "2i", 0.2414, 0.6414, 0.0436], ["C", "2i", 0.2909, 0.5323, 0.1272], ["C", "2i", 0.2733, 0.3418, 0.6853], ["C", "2i", 0.2925, 0.2315, 0.6186], ["C", "2i", 0.3007, 0.2824, 0.7922], ["C", "2i", 0.3363, 0.0646, 0.66], ["C", "2i", 0.3546, 0.1224, 0.8303], ["C", "2i", 0.3697, 1.0134, 0.766], ["H", "2i", 0.0436, 0.3167, 0.289], ["H", "2i", 0.1456, 0.113, 0.4524], ["H", "2i", 0.2395, 0.6153, 0.9689], ["H", "2i", 0.3382, 0.4064, 0.1285], ["H", "2i", 0.3779, 0.0807, 0.9103], ["O", "2i", 0.1871, 0.5268, 0.8367], ["O", "2i", 0.3174, 0.3319, 0.9501], ["N", "2i", 0.2401, 0.493, 0.6343], ["N", "2i", 0.2739, 0.3007, 0.5203], ["N", "2i", 0.2681, 0.3869, 0.8636], ["N", "2i", 0.3556, 0.9467, 0.6107], ["N", "2i", 0.4146, 0.8543, 0.7949], ["S", "2i", 0.098, 0.1185, 0.1837], ["S", "2i", 0.1689, 0.8361, 0.0569], ["S", "2i", 0.1921, 0.8853, 0.3722], ["S", "2i", 0.2381, 0.4903, 0.5143], ["S", "2i", 0.279, 0.6, 0.24], ["S", "2i", 0.4117, 0.7843, 0.6948]], "relaxed_in": "r²SCAN+rVV10", "starting_structure": "a measured one from the Crystallography Open Database"}, "ground_state": {"method": "r²SCAN+rVV10", "program": "dft", "energy_above_hull_meV_per_atom": 413, "magnetic_order": "none"}, "notes_on_the_results": {"notes": ["Every transition is moved up by 0.38 eV, which makes the least direct gap 0.86 eV, as in HSE06. The band gap in HSE06 is 0.82 eV, and without phonons nothing is absorbed between the two.", "The transition across r²SCAN+rVV10's least direct gap, at a point near k = (−0.17, 0.4, 0.27), is forbidden or nearly so: its Kane energy 2|p|²/m is under 0.01 eV. The first transition at that point whose mean Kane energy is 1 eV or more lies 2.77 eV higher.", "The polarisations' onsets lie close together: their spread, from where one reaches 1 per μm to where all do, is 0.04 eV.", "Up to 8 eV, the mean ε₂, smoothed by 0.1 eV, has 5 peaks, of which the lowest in energy and the most prominent are 5.9 at 1.0 eV, 2.4 at 2.6 eV, 4.6 at 3.3 eV and 3.6 at 6.3 eV.", "Light of 589 nm lies above the direct gap, so the index there is the real part of a complex one, which we haven't tested and which can change fast with the wavelength. The mean index rises by 0.4576 from 656 to 486 nm, for an Abbe number of 2.8, which doesn't count, since the crystal absorbs at or near those wavelengths.", "The mean indices, the absorption, its onsets and the efficiency are from n and k averaged over the three principal polarisations, whose permittivities are the eigenvalues of the complex tensor. The electronic permittivity is the mean of those eigenvalues in the static limit, and so needn't be the mean index squared. At 589 nm the three polarisations have indices of 1.39, 2.35 and 3.07, and coefficients 4πk/λ of 0.70, 3.2 and 6.5 per μm. The principal polarisations aren't all linear here, so their indices differ from those of linear ones, which give the birefringence. Where the polarisations differ much, a real film or powder can be far from their mean, depending on its grains' size and orientation.", "Sunlight (AM1.5G) offers 53.1 mA/cm² above the band gap of 0.82 eV, of which a film 500 nm thick on a mirror, with no reflection at its front, absorbs 45.2. With only the radiative loss of a perfect absorber with that gap, a film's efficiency would be 22.3%.", "The remaining notes are on the crystal's structure and ground state.", "The crystal's relaxation moved far from the starting structure.", "Its volume ends 8% smaller and its cell's a ends 7% shorter than in the measured structure from which it began. The calculation leaves out thermal and zero-point expansion.", "In r²SCAN+rVV10, a gap as narrow as this crystal's is often half the real one, or less."]}, "run_times": {"this_property": ["HSE06 single point with band energies (60 atoms, 12 k-points, bands at 9 k-points): 64 s on 32 vCPUs (Intel Xeon).", "r²SCAN+rVV10 single point with independent-particle optics (60 atoms, 48 k-points, 12-point k-mesh for the optics, 295 bands, k·p interpolation between the k-points): 67 s on 16 vCPUs (AMD EPYC).", "r²SCAN+rVV10 single point with independent-particle optics (60 atoms, 48 k-points, 1 k-point for the optics, 68 empty bands): 48 s on 16 vCPUs (AMD EPYC).", "Together these used 65 vCPU-minutes."]}}